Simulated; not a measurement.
{"material": "amorphous SiO₂/largely crystalline HfO₂ with an oxide layer of 50% Mo and 50% Y", "family": "dipole layers between amorphous silica and largely crystalline hafnia", "design": {"dopant": "Y", "codopant": "Mo", "share": 50}, "added_cations_1e14_per_cm2": {"Mo": 3.63, "Y": 3.63}, "method": "Learned potentials made this structure. NEP89 quenched the two films, and PET-MAD relaxed them, and then, with every mass set to 25 u, melted the middle of the stack at 5000 K, held it at 3200 K for 4.5 ps, cooled it to 1400 K in 9 ps and then to 100 K, and relaxed it. r²SCAN at 500 eV (PAW, Γ point, dipole correction) then relaxed it for up to 12 steps, towards 0.12 eV/Å. Atoms tagged 0 stayed where the potentials put them, and those tagged 2 moved as one body. The undoped stacks' and crystalline oxides' values were calculated beforehand in the DFT code, with the same PAW files. A threshold shift is the vacuum step of a blank, which is the same stack with a layer of HfO₂, less this stack's.", "check_against_measurements": "This method missed its check: for six elements, differences between mean shifts were 0.32 V off, where 0.25 was allowed and predicting no change gives 0.44. That supports a large change's direction, and not its size. The other quantities are unchecked. No measured shift was compared for Mo. Measured with Y alone, in other stacks: −0.14 V for 0.1 nm of its oxide, and −0.22 V for 0.7 nm (Zheng et al., IEEE Transactions on Electron Devices, 2022).", "limits": "There is no silicon channel, gate metal or fixed charge, and the layer was put at the interface by hand. The potentials have no explicit long-range electrostatics. PET-MAD's energies favour large dipoles more than r²SCAN's do, so it probably exaggerates differences between layers. The slab's free faces can set its gap. The melt's height is fixed by an assumed volume for each oxide, which the added thickness mostly repeats.", "note": "This is one small glass. Its step scatters from glass to glass by 0.6 to 1.2 V, depending on the layer, so only the mean of many is a prediction. A state's shares are as the DFT code divides it among the atoms, and another division would give other shares.", "zero_of_the_shifts": "The blank only adds HfO₂ to HfO₂, which should shift nothing, yet its vacuum step lies 0.26 ± 0.05 V from that of the stack with no layer, for an unknown cause. So the zero of these shifts is unsure by about that much, and those from the blank were mostly more negative than the measured ones. This layer's mean shift is negative from the blank and positive from the stack with no layer, so the calculation doesn't show which way it moves a threshold.", "threshold_shift_of_all_cells_V": {"mean": -0.226, "standard_error": 0.074, "cells": 128, "mean_from_the_stack_with_no_layer": 0.039}, "r2SCAN": {"vacuum_step_hafnia_less_silica_eV": -2.549, "slab_gap_eV": 1.74, "highest_filled_state_shares": {"Si": 0.03, "O": 0.96, "Hf": 0.0, "Y": 0.01, "Mo": 0.0}, "lowest_empty_state_shares": {"Si": 0.0, "O": 0.37, "Hf": 0.04, "Y": 0.0, "Mo": 0.58}, "threshold_shift_V": 0.637, "largest_force_left_eV_per_angstrom": 0.702, "dopants": {"Mo": {"effective_coordination_number": 4.45, "oxygen_bond_angstrom": 1.816, "share_of_its_oxygens_on_Si": 0.05, "share_of_its_oxygens_on_Hf": 0.68}, "Y": {"effective_coordination_number": 5.03, "oxygen_bond_angstrom": 2.233, "share_of_its_oxygens_on_Si": 0.41, "share_of_its_oxygens_on_Hf": 0.5}}, "Si_O_Si_bridges": 43, "oxygens_on_one_Si": 10, "O_O_bonds": 0}, "structure_from_the_learned_potentials": {"cell_angstrom": [10.5, 10.5, 30.0], "elements": "Si Si O O O O Si Si O Si Si Si O O Si O O O O O Si Si Si O Si Si O O Si Si O Si O O O O O Si Si O O O O O O O O O O O Si O Si O O O Si O O O Si O O O O O O O O Si Si O O O O O O O O Hf Hf O Hf Hf O O Hf O O Hf Hf O O O Hf O O O O O O O Hf O O Hf Hf Hf Hf O O Hf Hf O O O Hf Hf O O O O O O Hf O O Hf Hf O O O O Hf O O Hf O O O Hf O Hf O O Y Y O Y O Mo O O Y O Mo O O Mo O O O O O O O O O O Mo", "tags": "01010001011101111101010101100000111011110001101110110101101000011001101012222211222222211221121212121111111222211221222111212212121221111122111111111111111111111111111111", "positions_angstrom": [[0.085, 1.847, 6.26], [1.098, 8.21, 9.31], [5.733, 1.923, 8.922], [1.441, 2.629, 11.278], [9.48, 2.924, 5.628], [9.494, 8.159, 6.199], [8.336, 3.964, 6.255], [2.609, 9.914, 11.533], [6.788, 7.422, 5.97], [3.012, 2.339, 11.136], [6.894, 1.505, 9.948], [3.413, 3.625, 13.853], [6.843, 3.628, 5.681], [2.94, 6.417, 11.351], [4.208, 7.436, 11.219], [3.772, 2.818, 12.51], [5.483, 6.746, 11.907], [7.78, 4.612, 16.448], [8.656, 5.58, 6.151], [7.506, 6.017, 13.308], [0.212, 9.227, 6.551], [0.137, 3.592, 11.332], [4.4, 2.756, 8.527], [9.522, 2.901, 12.264], [8.275, 7.118, 6.631], [8.786, 7.531, 9.722], [1.608, 9.175, 10.489], [4.267, 8.167, 5.188], [3.259, 9.254, 5.938], [3.869, 7.798, 8.307], [1.657, 8.867, 5.827], [5.261, 3.991, 5.942], [7.401, 2.5, 13.798], [7.941, 6.626, 10.762], [9.801, 2.82, 17.281], [4.216, 2.88, 5.316], [3.808, 8.855, 11.898], [7.777, 9.782, 11.387], [7.088, 6.972, 12.121], [3.635, 3.18, 9.881], [1.594, 2.156, 5.71], [10.28, 0.24, 6.064], [2.362, 7.375, 8.734], [4.676, 7.795, 9.694], [1.856, 10.268, 12.883], [8.092, 7.309, 8.252], [8.373, 1.523, 9.25], [3.251, 0.764, 10.868], [7.066, 2.506, 11.219], [3.715, 9.208, 7.509], [8.114, 2.098, 12.438], [8.723, 9.067, 10.271], [5.203, 6.975, 5.867], [9.22, 9.832, 16.993], [8.313, 3.641, 7.836], [8.436, 0.485, 12.261], [4.559, 7.477, 16.414], [0.012, 2.103, 7.861], [10.384, 7.192, 9.682], [4.516, 6.73, 7.307], [3.172, 1.799, 5.987], [5.078, 5.465, 5.242], [3.427, 1.845, 7.598], [0.65, 5.053, 11.799], [9.972, 3.681, 9.854], [3.462, 0.288, 5.431], [4.916, 3.97, 7.554], [7.285, 8.594, 12.386], [6.599, 0.006, 10.509], [9.313, 2.744, 8.729], [1.829, 5.95, 12.476], [0.502, 9.185, 8.169], [5.672, 5.924, 21.107], [4.353, 4.276, 22.999], [1.876, 2.521, 24.757], [4.685, 6.026, 24.811], [9.935, 2.519, 24.811], [1.876, 6.023, 24.757], [5.759, 2.788, 20.183], [5.054, 10.341, 16.139], [3.242, 9.523, 23.284], [7.125, 9.524, 24.755], [5.83, 7.772, 24.385], [0.579, 4.268, 24.386], [4.353, 0.774, 23.0], [1.825, 7.774, 22.798], [0.578, 7.769, 24.385], [5.158, 0.321, 19.931], [5.067, 1.307, 17.456], [0.581, 0.769, 24.387], [8.493, 9.522, 23.284], [2.977, 10.239, 17.042], [2.952, 5.987, 21.119], [9.605, 0.77, 22.999], [4.119, 2.146, 19.107], [7.075, 7.769, 22.798], [2.604, 2.432, 17.462], [1.876, 9.521, 24.757], [0.307, 9.503, 20.916], [7.127, 6.024, 24.758], [0.961, 5.038, 16.395], [2.883, 9.458, 21.125], [6.869, 4.38, 20.623], [8.413, 4.37, 19.302], [9.596, 4.109, 14.723], [1.464, 7.843, 20.766], [1.83, 4.183, 20.681], [3.242, 6.025, 23.284], [5.828, 0.772, 24.386], [4.684, 9.522, 24.811], [7.123, 2.521, 24.756], [3.829, 9.464, 19.126], [7.293, 6.282, 17.401], [9.936, 6.02, 24.808], [1.825, 4.272, 22.801], [3.02, 2.516, 21.085], [8.492, 2.519, 23.285], [8.492, 6.02, 23.283], [4.682, 2.526, 24.812], [7.786, 9.531, 21.012], [0.126, 0.82, 19.126], [6.867, 10.016, 15.311], [9.603, 4.268, 23.0], [8.185, 2.591, 21.159], [3.242, 2.524, 23.284], [7.075, 0.771, 22.799], [0.444, 5.914, 21.024], [5.827, 4.273, 24.387], [9.526, 2.47, 19.35], [7.073, 4.274, 22.801], [10.416, 7.563, 19.312], [1.825, 0.774, 22.799], [9.604, 7.771, 22.997], [6.849, 7.647, 20.721], [1.288, 7.194, 13.299], [6.001, 5.424, 18.721], [6.863, 0.971, 20.681], [7.831, 7.603, 18.954], [4.354, 7.774, 22.997], [9.935, 9.52, 24.81], [1.416, 0.736, 20.73], [8.348, 6.09, 21.064], [4.217, 6.204, 19.492], [8.059, 1.02, 19.126], [2.682, 7.764, 19.173], [9.28, 9.578, 19.203], [2.981, 4.449, 16.628], [5.874, 6.634, 16.0], [1.649, 8.911, 14.393], [2.627, 4.996, 13.541], [8.517, 9.198, 15.526], [9.786, 9.231, 14.343], [4.618, 4.059, 14.857], [6.828, 4.416, 14.468], [3.794, 0.733, 14.865], [9.793, 4.363, 16.379], [3.353, 4.264, 19.104], [8.261, 7.519, 15.917], [2.437, 1.22, 16.035], [5.076, 8.717, 17.455], [3.834, 8.366, 15.289], [0.931, 0.584, 15.556], [9.44, 5.963, 17.659], [0.411, 4.458, 19.13], [2.757, 0.687, 19.281], [3.726, 6.403, 17.322], [5.103, 8.07, 19.954], [0.448, 2.609, 20.86], [2.406, 2.884, 14.94], [9.731, 5.86, 19.556]]}, "structure_after_r2SCAN": {"cell_angstrom": [10.5, 10.5, 30.0], "elements": "Si Si O O O O Si Si O Si Si Si O O Si O O O O O Si Si Si O Si Si O O Si Si O Si O O O O O Si Si O O O O O O O O O O O Si O Si O O O Si O O O Si O O O O O O O O Si Si O O O O O O O O Hf Hf O Hf Hf O O Hf O O Hf Hf O O O Hf O O O O O O O Hf O O Hf Hf Hf Hf O O Hf Hf O O O Hf Hf O O O O O O Hf O O Hf Hf O O O O Hf O O Hf O O O Hf O Hf O O Y Y O Y O Mo O O Y O Mo O O Mo O O O O O O O O O O Mo", "tags": "01010001011101111101010101100000111011110001101110110101101000011001101012222211222222211221121212121111111222211221222111212212121221111122111111111111111111111111111111", "positions_angstrom": [[0.085, 1.847, 6.26], [1.083, 8.191, 9.293], [5.733, 1.923, 8.922], [1.487, 2.616, 11.328], [9.48, 2.924, 5.628], [9.494, 8.159, 6.199], [8.336, 3.964, 6.255], [2.573, 9.879, 11.525], [6.788, 7.422, 5.97], [3.043, 2.257, 11.137], [6.885, 1.517, 9.96], [3.503, 3.411, 13.865], [6.843, 3.628, 5.681], [3.005, 6.24, 11.384], [4.194, 7.347, 11.247], [3.864, 2.594, 12.528], [5.5, 6.728, 11.948], [8.421, 4.495, 16.169], [8.656, 5.58, 6.151], [7.589, 6.054, 13.303], [0.212, 9.227, 6.551], [0.162, 3.562, 11.315], [4.4, 2.756, 8.527], [9.512, 2.903, 12.222], [8.275, 7.118, 6.631], [8.781, 7.542, 9.714], [1.572, 9.115, 10.518], [4.267, 8.167, 5.188], [3.259, 9.254, 5.938], [3.869, 7.798, 8.307], [1.657, 8.867, 5.827], [5.261, 3.991, 5.942], [7.456, 2.6, 13.831], [7.924, 6.639, 10.748], [10.171, 2.487, 17.491], [4.216, 2.88, 5.316], [3.683, 8.715, 12.019], [7.777, 9.797, 11.398], [7.109, 6.99, 12.114], [3.652, 3.141, 9.91], [1.594, 2.156, 5.71], [10.28, 0.24, 6.064], [2.362, 7.375, 8.734], [4.625, 7.801, 9.74], [1.925, 10.279, 12.915], [8.092, 7.309, 8.252], [8.373, 1.543, 9.289], [3.243, 0.679, 10.81], [7.027, 2.492, 11.257], [3.715, 9.208, 7.509], [8.106, 2.119, 12.456], [8.729, 9.072, 10.29], [5.203, 6.975, 5.867], [9.795, 9.594, 17.142], [8.313, 3.641, 7.836], [8.408, 0.496, 12.308], [5.044, 7.162, 16.504], [0.012, 2.103, 7.861], [10.372, 7.179, 9.678], [4.516, 6.73, 7.307], [3.172, 1.799, 5.987], [5.078, 5.465, 5.242], [3.427, 1.845, 7.598], [0.629, 5.035, 11.805], [10.025, 3.668, 9.836], [3.462, 0.288, 5.431], [4.916, 3.97, 7.554], [7.269, 8.607, 12.385], [6.602, 0.011, 10.516], [9.313, 2.744, 8.729], [1.897, 5.765, 12.507], [0.502, 9.185, 8.169], [6.201, 5.594, 21.204], [4.872, 3.95, 23.127], [2.395, 2.195, 24.885], [5.204, 5.7, 24.939], [10.454, 2.193, 24.939], [2.396, 5.698, 24.886], [6.288, 2.464, 20.301], [5.6, 10.113, 16.276], [3.761, 9.197, 23.412], [7.644, 9.199, 24.883], [6.349, 7.446, 24.513], [1.098, 3.942, 24.514], [4.872, 0.448, 23.128], [2.344, 7.448, 22.926], [1.097, 7.444, 24.513], [5.722, -0.003, 19.932], [5.662, 1.16, 17.49], [1.1, 0.443, 24.515], [9.012, 9.196, 23.412], [3.618, 9.995, 17.231], [3.514, 5.668, 21.244], [10.124, 0.445, 23.127], [4.665, 1.846, 19.166], [7.594, 7.444, 22.926], [3.119, 2.139, 17.562], [2.395, 9.195, 24.885], [0.855, 9.171, 21.064], [7.646, 5.699, 24.886], [1.227, 4.669, 16.296], [3.426, 9.135, 21.248], [7.4, 4.044, 20.756], [8.969, 3.978, 19.485], [10.306, 2.885, 14.802], [1.972, 7.485, 20.889], [2.377, 3.858, 20.811], [3.761, 5.7, 23.412], [6.347, 0.446, 24.514], [5.203, 9.196, 24.939], [7.642, 2.195, 24.884], [4.334, 9.134, 19.248], [7.882, 6.032, 17.484], [10.455, 5.694, 24.937], [2.344, 3.947, 22.929], [3.565, 2.206, 21.236], [9.011, 2.193, 23.413], [9.012, 5.694, 23.412], [5.201, 2.2, 24.94], [8.31, 9.197, 21.161], [0.673, 0.482, 19.276], [7.417, 9.824, 15.468], [10.122, 3.942, 23.128], [8.7, 2.24, 21.31], [3.762, 2.199, 23.412], [7.594, 0.446, 22.928], [1.016, 5.55, 21.157], [6.346, 3.948, 24.515], [10.054, 2.11, 19.528], [7.592, 3.948, 22.929], [10.892, 7.205, 19.504], [2.344, 0.449, 22.927], [10.123, 7.445, 23.125], [7.379, 7.328, 20.807], [1.526, 6.995, 13.438], [6.604, 5.128, 18.808], [7.375, 0.634, 20.799], [8.26, 7.414, 18.997], [4.873, 7.448, 23.125], [10.454, 9.194, 24.938], [1.958, 0.411, 20.864], [8.873, 5.782, 21.155], [4.759, 5.87, 19.594], [8.593, 0.67, 19.286], [3.184, 7.428, 19.288], [9.82, 9.229, 19.336], [3.262, 4.186, 16.741], [6.364, 6.28, 16.113], [2.271, 8.739, 14.257], [2.56, 4.638, 13.486], [9.058, 8.997, 15.678], [10.249, 9.031, 14.447], [4.679, 4.036, 14.83], [6.851, 4.516, 14.476], [4.268, 0.381, 14.962], [10.179, 3.757, 16.233], [3.88, 3.952, 19.216], [8.758, 7.309, 16.078], [2.948, 0.9, 16.15], [5.597, 8.403, 17.516], [4.292, 8.0, 15.367], [1.49, 0.115, 15.772], [9.938, 5.591, 17.883], [1.013, 4.091, 19.222], [3.307, 0.406, 19.429], [4.235, 6.067, 17.428], [5.621, 7.742, 20.048], [0.985, 2.284, 21.022], [2.742, 2.521, 15.043], [10.289, 5.44, 19.654]]}, "run_times": ["melt and quench of 2 cells with the learned potential PET-MAD, 64 runs (170 atoms): 2,051 to 5,493 s each on 4 vCPUs (AMD EPYC, Intel Xeon).", "r²SCAN relaxation, 128 runs (170 atoms): 131 to 1,350 s each on 16 vCPUs (AMD EPYC, Intel Xeon).", "HSE06 single point, 4 runs (170 atoms): 487 to 845 s each on 16 vCPUs (AMD EPYC, Intel Xeon)."]}